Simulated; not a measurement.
{"formula": "Ni7Cu3", "space_group": "C2/m", "property": "Bader charges", "method": {"name": "r²SCAN, with Bader's analysis of the density", "program": "our DFT code", "known_error": "In our tests on over 100 crystals, our DFT code's and VASP's mean charges of an element differed by 0.01 e in the median, and by about 0.3 e at most, in perchlorates, where our DFT code's match a calculation with all the electrons."}, "notes": ["A Bader charge is not an oxidation state: in a salt it's usually smaller, and in an alloy it also counts how the atoms share the space.", "Our own script averages the atoms' charges, and gives any maximum of the density on a bond between two like atoms of a non-metal or metalloid to those atoms.", "Electrons between the atoms, as in an electride, count as an atom's unless the density has a maximum there.", "The remaining notes are on the crystal's structure and ground state.", "r²SCAN can give a metal moments that are too large, or that the real one lacks, and can choose the wrong order."], "values": {"mean_charges_e": {"Ni": -0.02, "Cu": 0.04}, "mean_basin_volumes_Å3": {"Ni": 10.8, "Cu": 10.6}}, "structure": {"cell": {"a": 12.626, "b": 3.498, "c": 4.961, "beta": 101.3}, "sites": [["Ni", "2a", 0, 0, 0], ["Ni", "4i", 0.1999, 0, 0.5973], ["Ni", "4i", 0.4, 0, 0.6997], ["Ni", "4i", 0.4019, 0, 0.2015], ["Cu", "2c", 0, 0, 0.5], ["Cu", "4i", 0.1999, 0, 0.0992]], "relaxed_in": "r²SCAN", "starting_structure": "a calculated one from the Alexandria database"}, "ground_state": {"method": "r²SCAN", "program": "our DFT code", "energy_above_hull_meV_per_atom": 55, "magnetic_order": "ferromagnetic"}, "run_times": {"this_property": ["Our DFT code, r²SCAN single point with Bader charges (10 atoms, 864 k-points, spin-polarised): 2.5 min on 16 vCPUs (Intel Xeon)."]}}